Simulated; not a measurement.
{"formula": "Cu2Zn7", "space_group": "P-31m", "property": "orbital make-up of the electronic states", "method": {"name": "r²SCAN, with Löwdin's projections of the states", "program": "our DFT code", "known_error": "In our tests on 61 crystals, our DFT code and VASP agreed within 0.05 eV on a centre and 1 point on a share nine times in ten, but another choice of orbitals often changes a share by 10 to 60% of itself, and typically moves a centre by 0.1 eV, or by 0.3 for an early metal's d and 0.7 for a metal's p."}, "notes": ["Our DFT code projects the states on free atoms' orbitals, made orthogonal by Löwdin's method, and our own script averages over energy, so counts and shares are approximate.", "A shell's centre is the mean energy of the middle 80% of its filled states, over all its element's atoms, and its marks are the means around their 10% and 90% points. Its count includes its share of the bonds, so a formally empty shell has one too.", "In our tests against measurement (in arXiv:1505.05245 and arXiv:2007.11150), r²SCAN put the d states of Zn and Cd 1.6 to 3.2 eV too high.", "Energies are from the Fermi level, and states are counted down to −12 eV, or −17 for Zn 3d. A shell may have gaps between its marks, so its centre is a mean and needn't be a level. Weight in a distant band can pull a mark far out, and the centre too.", "Densities of states are of both spins, and are converged to about 5%, except beside narrow peaks and in dips. Those at the Fermi level are averaged over about 0.1 eV, so beside a steep edge they take in its tail."], "caution": "Some of these results are doubtful; see the notes after them.", "values": {"filled_shells": {"Cu 3d": {"electrons_per_atom": 9.8, "centre_eV": -3.57, "lower_mark_eV": -4.5, "upper_mark_eV": -2.6}, "Zn 3d": {"electrons_per_atom": 10.0, "centre_eV": -8.14, "lower_mark_eV": -8.8, "upper_mark_eV": -7.5}}, "states_at_the_fermi_level_per_eV_per_atom": 0.24, "mean_states_per_eV_per_atom_in_ranges_from_the_fermi_level": {"−1.5 to 0 eV": 0.24, "−0.3 to 0 eV": 0.2, "0 to 0.3 eV": 0.27, "0 to 1.5 eV": 0.28}, "shares_at_the_fermi_level_percent": {"Cu 3d": 6, "Zn 3d": 2, "the rest": 92}, "states_at_the_fermi_level_per_eV_per_atom_of_its_element": {"Cu 3d": 0.063, "Zn 3d": 0.007}}, "structure": {"cell": {"a": 4.626, "c": 6.446}, "sites": [["Cu", "2c", "1/3", "2/3", 0], ["Zn", "1a", 0, 0, 0], ["Zn", "6k", 0.3367, 0, 0.3276]], "relaxed_in": "r²SCAN", "starting_structure": "a calculated one from the Alexandria database"}, "ground_state": {"method": "r²SCAN", "program": "our DFT code", "energy_above_hull_meV_per_atom": 59, "magnetic_order": "none"}, "notes_on_the_results": {"notes": ["Within 1.5 eV of the Fermi level the density of states, per eV and atom and averaged over about 0.1 eV, is highest (0.33) at +0.80 eV. Within 1.5 eV of the Fermi level it is lowest (0.20) at −0.15 eV.", "The rest of the states lies in shells that aren't named, such as most elements' outer s, or in no orbital, as between the atoms. At the Fermi level it is so large that the named shells are a poor description. Most metals' empty p shells aren't projected on, so their neighbours' counts and shares take in part of that weight."]}, "run_times": {"this_property": ["Our DFT code, r²SCAN single point with density of states (9 atoms, 486 k-points, 2,560-point k-mesh for the density of states): 15 s on 16 vCPUs (AMD EPYC)."]}}